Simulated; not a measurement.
{"formula": "Mg3CdO4", "space_group": "Pmn2_1", "property": "Bader charges", "method": {"name": "r²SCAN, with Bader's analysis of the density", "program": "our DFT code", "known_error": "In our tests on over 100 crystals, our DFT code's and VASP's mean charges of an element differed by 0.01 e in the median, and by about 0.3 e at most, in perchlorates, where our DFT code's match a calculation with all the electrons."}, "notes": ["A Bader charge is not an oxidation state: in a salt it's usually smaller, and in an alloy it also counts how the atoms share the space.", "Our own script averages the atoms' charges, and gives any maximum of the density on a bond between two like atoms of a non-metal or metalloid to those atoms.", "The remaining notes are on the crystal's structure and ground state.", "The gap in r²SCAN is typically 20 to 30% too narrow, by our tests."], "caution": "The crystal's structure or ground state is in some doubt; see the notes after the results.", "values": {"mean_charges_e": {"Mg": 1.73, "Cd": 1.16, "O": -1.59}, "mean_basin_volumes_Å3": {"Mg": 5.1, "Cd": 17.0, "O": 17.5}}, "structure": {"cell": {"a": 6.705, "b": 5.798, "c": 5.269}, "sites": [["Mg", "2a", 0, 0.1748, 0], ["Mg", "4b", 0.2488, 0.6642, 0.0006], ["Cd", "2a", 0, 0.8355, 0.5057], ["O", "2a", 0, 0.1978, 0.6256], ["O", "2a", 0, 0.8402, 0.0797], ["O", "4b", 0.2311, 0.3457, 0.127]], "relaxed_in": "r²SCAN", "starting_structure": "a calculated one from the Alexandria database"}, "ground_state": {"method": "r²SCAN", "program": "our DFT code", "energy_above_hull_meV_per_atom": 106, "magnetic_order": "none"}, "notes_on_the_results": {"notes": ["The remaining notes are on the crystal's structure and ground state.", "Another structure of this formula, one built by analogy with a form of Ca₃CdO₄, in space group Cmmm, lies 29 meV per atom below the crystal."]}, "run_times": {"this_property": ["Our DFT code, r²SCAN single point with Bader charges (16 atoms, 200 k-points): 36 s on 4 vCPUs (Intel Xeon)."]}}